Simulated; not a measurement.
{"formula": "Mg2Rh5PtB2", "space_group": "P4/mbm", "property": "optical response and colour of a metal", "method": {"name": "r²SCAN", "program": "dft", "known_error": "In our tests on 21 metals, its reflectance near 633 nm missed the measured one by 4 percentage points in the median, but by 19 to 28 in copper, TiN and AuAl₂, and in an earlier test by 38 in VN."}, "notes": ["The spectrum is that of independent particles, without local fields or spin–orbit coupling. The free electrons' damping isn't calculated, but taken as 0.1 eV. The transitions between bands are smeared by 0.1 eV, and their lifetimes, which would smooth peaks and dips, are left out.", "A reflectance is a flat surface's at normal incidence, and the colour is that of its mirror reflection in daylight. They and ε are means over polarisations. The film is free-standing and has that mean ε, and the sunlight is AM1.5G. The sphere is far smaller than the wavelength, and a value for a range is a mean over photon energy.", "The lowest plasmon is taken as the first energy at which ε₁ rises through zero with an ε₂ under 2, or under 5 if that zero is sharp. The strongest peak of energy loss can lie far higher. Over 8 eV ε₁ often grazes zero, so the plasmon can be many eV wide, and another zero could have counted. Its energy hasn't been tested against measurement."], "values": {"unscreened_plasma_energy_of_free_electrons_eV": 4.24, "least_unscreened_plasma_energy_over_polarisations_eV": 2.63, "polarisation_of_plasmon_and_onset": "along c", "lowest_plasmon_eV": 15.95, "interband_onset_eV": null, "reflectance_percent": {"450 nm": 55, "550 nm": 59, "633 nm": 60, "650 nm": 60}, "permittivity_at_633_nm": {"ε1": -3.7, "ε2": 23}, "interband_ε2": {"0.5 eV": 39, "0.75 eV": 32, "1 eV": 35, "1.25 eV": 38, "1.5 eV": 29, "2 eV": 22, "3 eV": 12, "5 eV": 6.5}, "plasmonic_quality_−ε1/ε2_at_633_nm": 0.16, "colour_CIELAB": {"L*": 81, "a*": -1, "b*": 4, "C*": 4}, "sunlight_absorbed_by_an_opaque_piece_percent": 39, "daylight_through_a_10_nm_film_percent": 21, "width_of_hyperbolic_range_eV": 0.0, "absorption_of_a_small_sphere_in_water_um2_per_um3": {"400 to 700 nm": 16, "700 to 1350 nm": 4.1}, "mean_interband_ε2_from_800_to_2500_nm": 34}, "structure": {"cell": {"a": 9.574, "c": 2.881}, "sites": [["Mg", "4g", 0.1777, 0.6777, 0], ["Rh", "2c", 0, 0.5, 0.5], ["Rh", "8j", 0.0714, 0.225, 0.5], ["Pt", "2a", 0, 0, 0], ["B", "4g", 0.3771, 0.8771, 0]], "relaxed_in": "r²SCAN", "starting_structure": "a calculated one from the Alexandria database"}, "ground_state": {"method": "r²SCAN", "program": "dft", "energy_above_hull_meV_per_atom": 23, "magnetic_order": "none"}, "notes_on_the_results": {"notes": ["The free electrons' plasma energy is 4.24 eV (2.6 across c and 6.3 along c). The plasmon is given for light polarised along c, where the crystal conducts best. That polarisation's ε₁ first rises through zero at 7.17 eV, but with an ε₂ of 3.9 that is too damped to count as a plasmon. With such a loss a zero counts only if its width is under a fifth of its energy, and this one's width is 2.55 eV. The lowest zero that is sharp, or has little loss, is the plasmon at 15.95 eV.", "For light polarised along c, the ε₂ of the transitions between bands is already over 1 at 0.3 eV, the lowest energy that is looked at, so no onset is given. A clear window, in which it stays under 1 just above the plasmon, is looked for only where the plasmon lies under 5 eV.", "At 633 nm, by axis, ε is 0.75 + 24i across c and −13 + 21i along c. Depending on the polarisation, it reflects 56% across c and 68% along c, a contrast of 12 points.", "The absorption of a small sphere of it in water has no strong, clear peak between 0.5 and 5 eV, but rises to 69 μm² per μm³ by 5 eV. The sphere's plasmon needs ε₁ near −3.5 and a small ε₂.", "From 0.54 eV to 2.04 eV, ε₁ is negative for one polarisation and positive for another, and that is the widest of several such stretches. But to count as hyperbolic it has to be larger in size than ε₂ in both, and no such range is 0.05 eV wide. Within that stretch it comes nearest at 0.96 eV, where ε is 17 + 34i across c and −30 + 38i along c."]}, "run_times": {"this_property": ["r²SCAN single point with independent-particle optics (20 atoms, 256 k-points, 277 bands, k·p interpolation between the k-points): 4.9 min on 4 vCPUs (AMD EPYC)."]}}